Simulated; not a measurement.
{"formula": "Nd2Pt2O7", "space_group": "Fd-3m", "property": "elastic stiffness", "method": {"name": "r²SCAN, from the stresses under strains of about 1% with the atoms relaxed, at 0 K", "program": "our DFT code", "known_error": "In our tests of r²SCAN on semiconductors and insulators without moments, the bulk modulus was typically 6% from the measured one (167 crystals), and the shear modulus 4%, mostly too high (57)."}, "notes": ["The constants are the independent ones, in Voigt's notation.", "The first three moduli are a polycrystal's, as Hill's means of Reuss's and Voigt's bounds, and they give the sound speeds and the Debye temperature. The hydrostatic bulk modulus is a single crystal's, in the limit of zero pressure. The minimum conductivity is Cahill's estimate of what vibrations alone would carry in the same solid fully disordered, at high temperature, and isn't the crystal's.", "An elastically stable crystal can still have unstable vibrations.", "With 4f held in the core, any softening from those electrons' order or their response to a strain is left out. In our tests on 19 such crystals of trivalent lanthanides, eight of them elements, the bulk modulus was typically 4% from the measured one.", "The values leave out spin–orbit coupling.", "The remaining notes are on the crystal's structure and ground state.", "Nd is calculated as trivalent, with its 4f electrons held in the core, so their moment and levels are left out. Its PAW file is pslibrary's, regenerated with an added f projector that was set by agreement with VASP.", "In our tests on compounds of Rh, Ir, Pd, Pt or Au with oxygen or a halogen, the gap in r²SCAN was typically 30 to 50% narrower than HSE06's, which may itself be too wide.", "The ground state's values with spin–orbit coupling are our DFT code's without it, plus the changes that VASP finds in r²SCAN, since our DFT code can't add it with our PAW files that hold 4f electrons in the core."], "structure": {"origin_choice": 2, "cell": {"a": 10.428}, "sites": [["Nd", "16c", 0, 0, 0], ["Pt", "16d", 0.5, 0.5, 0.5], ["O", "8a", 0.125, 0.125, 0.125], ["O", "48f", 0.4161, 0.125, 0.125]], "relaxed_in": "r²SCAN", "starting_structure": "a measured one from the Crystallography Open Database"}, "values": {"bulk_modulus_GPa": 202, "shear_modulus_GPa": 88.9, "young_modulus_GPa": 233, "poisson_ratio": 0.31, "elastically_stable": true, "elastic_constants_GPa": {"C11": 299, "C12": 154, "C44": 102}, "density_g_per_cm3": 9.26, "hydrostatic_bulk_modulus_GPa": 202, "bulk_modulus_bounds_GPa": [202, 202], "shear_modulus_bounds_GPa": [87.7, 90.1], "universal_anisotropy_index": 0.13, "bulk_over_shear_modulus": 2.27, "young_moduli_along_x_y_z_GPa": [195, 195, 195], "linear_compressibilities_along_x_y_z_per_TPa": [1.65, 1.65, 1.65], "longitudinal_sound_speed_km_per_s": 5.88, "transverse_sound_speed_km_per_s": 3.1, "mean_sound_speed_km_per_s": 3.46, "debye_temperature_K": 440, "minimum_lattice_thermal_conductivity_W_per_m_K": 1.2}, "ground_state": {"method": "r²SCAN", "program": "our DFT code", "energy_above_hull_meV_per_atom": 0, "magnetic_order_without_4f_moments": "none"}, "run_times": {"this_property": ["Our DFT code, r²SCAN relaxation in a fixed cell for the elastic constants, 2 runs (22 atoms, 4×4×4 k-mesh, 4 steps): 10 to 17 s each on 16 vCPUs."]}}